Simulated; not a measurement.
{"material": "amorphous SiO₂/largely crystalline HfO₂ with an oxide layer of 50% Rb and 50% Sr, at 10.9×10¹⁴ cations/cm²", "family": "thinner and thicker dipole layers between amorphous silica and largely crystalline hafnia", "design": {"dopant": "Rb", "codopant": "Sr", "share": 50, "cations": 12}, "added_cations_1e14_per_cm2": {"Rb": 5.44, "Sr": 5.44}, "method": "Learned potentials made this structure. NEP89 quenched the two films, and PET-MAD relaxed them, and then, with every mass set to 25 u, melted the middle of the stack at 5000 K, held it at 3200 K for 4.5 ps, cooled it to 1400 K in 9 ps and then to 100 K, and relaxed it. r²SCAN at 500 eV (PAW, Γ point, dipole correction) then relaxed it for up to 12 steps, towards 0.12 eV/Å. Atoms tagged 0 stayed where the potentials put them, and those tagged 2 moved as one body. The undoped stacks' and crystalline oxides' values were calculated beforehand in the DFT code, with the same PAW files. A threshold shift is the vacuum step of a blank, which is the same stack with a layer of HfO₂, less this stack's. The blank's layer has as many cations as this one. What HSE06 adds to the blank is taken from a blank with eight. No cell was tested for whether bonds still join the silica to the hafnia.", "check_against_measurements": "At this dose the method failed its check. With La, Al and Y, mean shifts from the blank were 0.37 V off, where predicting no shift gives 0.29, though the three came out in the measured order. From the stack with no layer, which wasn't the check's zero, they were 0.20 V off. The measured values were interpolated or scaled from other doses, and the other elements and quantities are unchecked at this one. No measured shift was compared for Rb. Measured with Sr alone, in other stacks: the most negative of five caps of unknown dose (Kirsch et al., Applied Physics Letters, 2008), whose shifts were 0.25 to 0.6 V in size (Sivasubramani et al., VLSI Symposium 2007).", "limits": "There is no silicon channel, gate metal or fixed charge, and the layer was put at the interface by hand. The potentials have no explicit long-range electrostatics. PET-MAD's energies favour large dipoles more than r²SCAN's do, so it probably exaggerates differences between layers. The slab's free faces can set its gap. The melt's height is fixed by an assumed volume for each oxide, which the added thickness mostly repeats.", "note": "This is one small glass. Its step scatters from glass to glass by 0.6 to 1.2 V, depending on the layer, so only the mean of many is a prediction. A state's shares are as the DFT code divides it among the atoms, and another division would give other shares.", "zero_of_the_shifts": "The blank only adds HfO₂ to HfO₂, which should shift nothing, yet its vacuum step lies 0.41 ± 0.05 V from that of the stack with no layer, for an unknown cause. So the zero of these shifts is unsure by about that much, and those from the blank were mostly more negative than the measured ones.", "threshold_shift_of_all_cells_V": {"mean": -2.36, "standard_error": 0.113, "cells": 120, "mean_from_the_stack_with_no_layer": -1.944}, "r2SCAN": {"vacuum_step_hafnia_less_silica_eV": 1.083, "slab_gap_eV": 2.926, "highest_filled_state_shares": {"O": 0.94, "Si": 0.04, "Hf": 0.01, "Rb": 0.01, "Sr": 0.01}, "lowest_empty_state_shares": {"O": 0.64, "Si": 0.3, "Hf": 0.0, "Rb": 0.06, "Sr": 0.0}, "threshold_shift_V": -2.647, "largest_force_left_eV_per_angstrom": 0.094, "dopants": {"Rb": {"effective_coordination_number": 5.96, "oxygen_bond_angstrom": 2.916, "share_of_its_oxygens_on_Si": 0.88, "share_of_its_oxygens_on_Hf": 0.28}, "Sr": {"effective_coordination_number": 5.07, "oxygen_bond_angstrom": 2.513, "share_of_its_oxygens_on_Si": 0.67, "share_of_its_oxygens_on_Hf": 0.57}}, "Si_O_Si_bridges": 37, "oxygens_on_one_Si": 22, "O_O_bonds": 0}, "structure_from_the_learned_potentials": {"cell_angstrom": [10.5, 10.5, 31.0], "elements": "O O O O O O Si O O O O O Si Si O O Si O O Si O O Si Si O O O Si O Si Si O O O O O Si O O O Si O O Si Si Si O Si Si Si Si Si O O Si Si O O O O O Si O O Si O O O O O O O Hf O Hf Hf O Hf Hf Hf O Hf O O O O O O O Hf Hf O Hf Hf O O O O Hf O O O Hf O O O O Hf O O O O O Hf O O O Hf Hf Hf O Hf O O O Hf Hf O O O O O O O O O O Hf Hf O O O Hf O Rb Sr O O Rb Sr O O Rb O Sr Sr Rb O O Sr Rb O Rb Sr O", "tags": "110111010000111101000011111101010110011010100010111110011111100110000001211121212222122121212111212211212112111221112111122221221122122221211122111111111111111111111", "positions_angstrom": [[8.604, 4.55, 10.93], [7.713, 1.991, 16.298], [5.738, 10.232, 6.488], [4.402, 0.179, 16.705], [0.563, 9.103, 11.548], [4.498, 1.623, 10.749], [6.43, 6.566, 7.716], [10.458, 6.673, 12.357], [1.25, 0.537, 7.601], [0.655, 1.933, 5.481], [3.642, 8.702, 6.926], [6.142, 5.999, 9.238], [5.285, 2.338, 12.008], [5.266, 7.056, 10.205], [10.058, 1.375, 9.301], [1.995, 9.417, 17.012], [0.728, 7.141, 8.117], [2.256, 1.905, 9.615], [9.621, 7.134, 5.57], [8.644, 1.46, 8.455], [10.139, 5.967, 7.874], [3.02, 0.403, 5.808], [5.027, 3.982, 14.498], [7.764, 0.861, 12.68], [4.7, 5.544, 14.309], [8.48, 2.132, 11.944], [8.831, 7.95, 10.658], [10.435, 6.14, 14.0], [0.461, 9.756, 5.375], [2.959, 0.228, 17.332], [0.999, 1.764, 8.638], [4.877, 6.24, 11.475], [2.16, 6.698, 7.465], [0.764, 7.223, 9.76], [6.278, 3.377, 11.234], [4.944, 6.432, 7.002], [1.363, 0.512, 5.984], [7.729, 2.466, 9.334], [7.834, 10.179, 11.588], [7.773, 0.113, 8.229], [3.45, 0.766, 9.864], [8.379, 9.39, 6.059], [6.153, 1.219, 12.802], [7.14, 9.61, 7.116], [4.124, 10.233, 6.865], [3.674, 7.267, 7.637], [6.677, 3.857, 14.492], [10.28, 2.947, 6.465], [10.377, 7.715, 11.09], [7.529, 8.582, 11.464], [8.525, 0.617, 15.859], [7.867, 3.189, 10.828], [10.419, 7.399, 15.031], [0.056, 8.493, 7.522], [9.87, 8.713, 6.069], [1.973, 9.819, 12.055], [1.577, 0.669, 12.792], [2.687, 8.803, 13.087], [4.424, 3.208, 13.042], [7.288, 7.93, 12.878], [10.108, 3.518, 16.554], [9.252, 5.818, 6.518], [8.962, 2.128, 7.003], [6.201, 8.364, 10.482], [6.644, 5.001, 18.479], [9.746, 4.379, 5.874], [3.961, 7.389, 9.232], [6.796, 8.162, 7.779], [7.65, 5.815, 6.924], [4.055, 0.388, 8.359], [0.745, 3.134, 7.781], [2.874, 10.013, 10.648], [5.158, 6.717, 24.094], [3.446, 5.47, 20.742], [3.384, 7.624, 21.298], [0.478, 2.402, 17.902], [5.158, 2.833, 25.568], [6.796, 5.698, 21.394], [3.408, 4.129, 25.198], [3.378, 0.512, 20.96], [1.658, 2.834, 25.57], [6.909, 9.38, 25.195], [10.408, 0.35, 23.809], [6.908, 2.879, 23.613], [10.185, 5.542, 20.664], [5.16, 8.085, 25.566], [5.158, 0.025, 25.62], [7.799, 5.171, 17.265], [3.406, 2.878, 23.613], [1.4, 9.131, 19.044], [3.408, 9.379, 25.195], [10.106, 0.853, 16.146], [6.906, 4.129, 25.198], [10.069, 3.642, 21.554], [5.28, 6.933, 21.991], [5.498, 4.126, 21.704], [3.408, 0.351, 23.806], [2.014, 1.529, 21.988], [8.656, 6.715, 24.096], [10.412, 8.13, 23.609], [1.887, 9.341, 20.984], [10.416, 7.771, 19.278], [10.408, 9.377, 25.197], [1.444, 4.126, 18.535], [3.409, 5.602, 23.809], [5.218, 4.969, 17.82], [3.801, 2.345, 20.056], [1.658, 6.715, 24.093], [8.742, 1.763, 21.971], [6.856, 3.636, 19.397], [8.015, 9.689, 16.419], [8.658, 8.084, 25.567], [8.658, 0.026, 25.625], [6.828, 2.58, 21.235], [9.09, 5.217, 14.344], [9.205, 9.426, 21.152], [10.409, 2.877, 23.616], [9.238, 0.68, 20.269], [10.151, 7.624, 21.337], [3.504, 3.563, 21.556], [4.495, 9.26, 20.902], [5.159, 1.466, 24.095], [3.409, 8.128, 23.611], [1.658, 5.275, 25.621], [5.158, 5.275, 25.622], [8.316, 3.913, 15.792], [1.658, 1.465, 24.097], [8.659, 2.834, 25.57], [8.131, 4.204, 21.692], [5.221, 1.36, 21.971], [8.654, 5.275, 25.624], [6.907, 5.601, 23.808], [1.531, 6.919, 21.942], [6.912, 8.13, 23.61], [1.658, 8.084, 25.564], [6.91, 0.353, 23.808], [1.659, 0.025, 25.623], [1.58, 5.5, 19.916], [10.407, 4.129, 25.2], [10.028, 2.604, 19.829], [7.309, 0.918, 19.985], [8.395, 6.913, 21.993], [8.66, 1.467, 24.099], [10.406, 5.602, 23.81], [5.08, 8.194, 18.042], [0.777, 9.68, 14.769], [2.181, 1.645, 17.152], [6.901, 6.302, 19.484], [1.867, 2.623, 14.605], [5.169, 2.4, 17.676], [0.138, 0.29, 18.851], [1.262, 5.245, 14.025], [5.137, 3.438, 8.502], [4.294, 3.222, 15.666], [3.037, 6.454, 12.89], [7.042, 5.602, 12.72], [2.87, 5.521, 16.538], [8.368, 0.545, 14.137], [2.596, 7.373, 19.343], [6.722, 9.413, 21.625], [5.418, 9.438, 14.43], [3.058, 0.009, 18.977], [0.528, 3.532, 11.673], [9.002, 7.571, 17.027], [1.537, 4.076, 21.459]]}, "structure_after_r2SCAN": {"cell_angstrom": [10.5, 10.5, 31.0], "elements": "O O O O O O Si O O O O O Si Si O O Si O O Si O O Si Si O O O Si O Si Si O O O O O Si O O O Si O O Si Si Si O Si Si Si Si Si O O Si Si O O O O O Si O O Si O O O O O O O Hf O Hf Hf O Hf Hf Hf O Hf O O O O O O O Hf Hf O Hf Hf O O O O Hf O O O Hf O O O O Hf O O O O O Hf O O O Hf Hf Hf O Hf O O O Hf Hf O O O O O O O O O O Hf Hf O O O Hf O Rb Sr O O Rb Sr O O Rb O Sr Sr Rb O O Sr Rb O Rb Sr O", "tags": "110111010000111101000011111101010110011010100010111110011111100110000001211121212222122121212111212211212112111221112111122221221122122221211122111111111111111111111", "positions_angstrom": [[8.562, 4.496, 10.927], [7.569, 1.812, 16.158], [5.738, 10.232, 6.488], [4.333, -0.03, 16.43], [0.441, 9.041, 11.528], [4.483, 1.494, 10.734], [6.43, 6.566, 7.716], [10.423, 6.568, 12.268], [1.25, 0.537, 7.601], [0.655, 1.933, 5.481], [3.642, 8.702, 6.926], [6.142, 5.999, 9.238], [5.26, 2.222, 11.981], [5.243, 7.027, 10.206], [10.059, 1.37, 9.295], [1.952, 9.079, 16.67], [0.728, 7.141, 8.117], [2.265, 1.913, 9.596], [9.621, 7.134, 5.57], [8.644, 1.46, 8.455], [10.139, 5.967, 7.874], [3.02, 0.403, 5.808], [4.955, 3.858, 14.411], [7.748, 0.744, 12.599], [4.665, 5.426, 14.192], [8.453, 2.043, 11.905], [8.799, 7.84, 10.542], [10.353, 5.994, 13.897], [0.461, 9.756, 5.375], [2.883, -0.101, 17.042], [0.999, 1.764, 8.638], [4.821, 6.177, 11.439], [2.16, 6.698, 7.465], [0.789, 7.199, 9.744], [6.242, 3.276, 11.211], [4.944, 6.432, 7.002], [1.363, 0.512, 5.984], [7.712, 2.454, 9.312], [7.87, 10.088, 11.488], [7.773, 0.113, 8.229], [3.403, 0.714, 9.845], [8.379, 9.39, 6.059], [6.14, 1.085, 12.728], [7.14, 9.61, 7.116], [4.124, 10.233, 6.865], [3.674, 7.267, 7.637], [6.593, 3.682, 14.336], [10.28, 2.947, 6.465], [10.331, 7.63, 11.04], [7.546, 8.494, 11.402], [8.349, 0.419, 15.768], [7.838, 3.13, 10.825], [10.271, 7.241, 14.927], [0.056, 8.493, 7.522], [9.87, 8.713, 6.069], [1.873, 9.762, 11.958], [1.477, 0.632, 12.644], [2.617, 8.75, 12.96], [4.347, 3.08, 12.957], [7.346, 7.841, 12.817], [10.046, 3.201, 16.199], [9.252, 5.818, 6.518], [8.962, 2.128, 7.003], [6.166, 8.332, 10.488], [6.606, 4.893, 18.175], [9.746, 4.379, 5.874], [3.961, 7.389, 9.232], [6.796, 8.162, 7.779], [7.65, 5.815, 6.924], [4.055, 0.388, 8.359], [0.745, 3.134, 7.781], [2.736, 9.946, 10.521], [5.008, 6.201, 23.715], [3.314, 5.016, 20.327], [3.293, 7.148, 20.928], [0.328, 2.018, 17.594], [5.007, 2.317, 25.188], [6.677, 5.185, 20.98], [3.258, 3.613, 24.818], [3.285, 0.067, 20.65], [1.508, 2.318, 25.191], [6.759, 8.864, 24.816], [10.258, -0.166, 23.43], [6.758, 2.363, 23.234], [9.995, 5.08, 20.326], [5.01, 7.569, 25.186], [5.008, -0.491, 25.24], [7.863, 4.969, 17.071], [3.256, 2.362, 23.233], [1.357, 8.704, 18.733], [3.258, 8.863, 24.816], [9.928, 0.612, 16.092], [6.756, 3.613, 24.818], [9.937, 3.182, 21.205], [5.159, 6.423, 21.608], [5.332, 3.648, 21.452], [3.258, -0.165, 23.426], [1.867, 1.076, 21.603], [8.506, 6.199, 23.716], [10.261, 7.614, 23.23], [1.805, 8.904, 20.656], [10.454, 7.215, 18.939], [10.258, 8.861, 24.817], [1.289, 3.756, 18.196], [3.259, 5.086, 23.429], [5.25, 4.838, 17.4], [3.73, 1.929, 19.731], [1.507, 6.199, 23.714], [8.58, 1.216, 21.595], [6.704, 3.635, 19.259], [7.811, 9.502, 16.301], [8.508, 7.568, 25.187], [8.507, -0.49, 25.245], [6.665, 2.128, 20.975], [9.027, 5.033, 14.15], [8.998, 8.902, 20.605], [10.259, 2.361, 23.236], [9.031, 0.235, 19.853], [9.988, 7.137, 20.986], [3.34, 3.155, 21.206], [4.384, 8.792, 20.544], [5.009, 0.95, 23.715], [3.259, 7.612, 23.231], [1.508, 4.759, 25.241], [5.007, 4.759, 25.243], [8.267, 3.705, 15.594], [1.508, 0.949, 23.718], [8.509, 2.318, 25.191], [8.016, 3.712, 21.454], [5.114, 0.838, 21.618], [8.504, 4.759, 25.244], [6.756, 5.085, 23.428], [1.4, 6.452, 21.541], [6.761, 7.614, 23.23], [1.507, 7.568, 25.185], [6.76, -0.163, 23.428], [1.509, -0.491, 25.243], [1.404, 5.139, 19.564], [10.257, 3.613, 24.82], [9.858, 2.151, 19.462], [7.123, 0.646, 19.528], [8.237, 6.433, 21.632], [8.51, 0.951, 23.719], [10.256, 5.086, 23.43], [5.093, 8.075, 17.78], [0.577, 9.523, 14.618], [2.045, 1.279, 16.886], [6.837, 6.196, 19.168], [1.85, 2.518, 14.495], [5.072, 2.178, 17.506], [0.03, -0.203, 18.558], [1.211, 5.144, 13.933], [5.052, 3.464, 8.615], [4.186, 3.084, 15.538], [2.965, 6.387, 12.861], [6.955, 5.518, 12.698], [2.801, 5.426, 16.415], [8.335, 0.366, 14.041], [2.566, 6.973, 18.958], [6.6, 8.829, 21.246], [5.327, 9.271, 14.245], [2.985, -0.402, 18.663], [0.479, 3.399, 11.707], [8.868, 7.354, 16.952], [1.379, 3.674, 21.102]]}, "run_times": ["melt and quench of 2 cells with the learned potential PET-MAD, 64 runs (165 atoms): 2,137 to 5,387 s each on 4 vCPUs (AMD EPYC, Intel Xeon).", "r²SCAN relaxation, 121 runs (165 atoms): 129 to 1,321 s each on 16 vCPUs (AMD EPYC, Intel Xeon).", "HSE06 single point, 4 runs (165 atoms): 450 to 978 s each on 16 vCPUs (AMD EPYC, Intel Xeon)."]}